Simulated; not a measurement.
{"formula": "Rb2InNpO6", "space_group": "Fm-3m", "property": "band gap", "method": {"name": "HSE06, without phonons or spin–orbit coupling, but for the values that name the coupling", "program": "dft", "known_error": "In our three tests on gaps that end in an empty f level, HSE06 without spin–orbit coupling lay 0 to 1.1 eV above the measured optical gap."}, "notes": ["HSE06's band edges were sought on its k-mesh, at points where the ground state's bands lie at or near their edges, and where its own levels pointed to a narrower gap. So a place that symmetry doesn't fix is usually taken from those bands, and is only rough.", "The change that spin–orbit coupling makes to the gap is from HSE06 made self-consistent with it.", "Coordinates of k are in the reciprocal axes of the conventional cell."], "structure": {"cell": {"a": 8.436}, "sites": [["Rb", "8c", 0.25, 0.25, 0.25], ["In", "4a", 0, 0, 0], ["Np", "4b", 0.5, 0.5, 0.5], ["O", "24e", 0.2602, 0, 0]], "relaxed_in": "r²SCAN", "starting_structure": "a calculated one from the Alexandria database"}, "values": {"band_gap_eV": 2.79, "gap_type": "indirect, but nearly direct", "valence_top_at": "near k = (0.58, 0.58, 0)", "conduction_bottom_at": "Γ", "least_direct_gap_eV": 2.81, "least_direct_gap_at": "near k = (0.58, 0.58, 0)", "band_gap_with_spin_orbit_eV": 2.35, "least_direct_gap_with_spin_orbit_eV": 2.37}, "ground_state": {"method": "r²SCAN", "program": "dft", "energy_above_hull_meV_per_atom": 62, "band_gap_eV": 1.18, "band_gap_with_spin_orbit_eV": 0.82, "magnetic_order": "none"}, "run_times": {"this_property": ["HSE06 single point with band energies, 2 runs (10 atoms): 26 s (3×3×3 k-mesh, bands at 3 k-points) and 76 s (5×5×5 k-mesh, bands at 5 k-points) on 16 vCPUs (Intel Xeon).", "HSE06+SOC single point with band energies (10 atoms, 3×3×3 k-mesh, bands at 3 k-points): 72 s on 16 vCPUs (Intel Xeon).", "Together these used 46 vCPU-minutes."]}}